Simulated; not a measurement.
{"formula": "Ba7Ca2Mn5O20", "space_group": "R-3m", "property": "magnetic ground state among collinear orders", "method": {"name": "r²SCAN+U (U = 1.7 eV on Mn)", "program": "dft", "known_error": "On oxides and halides with a U in our tests, it told rightly whether a magnet has a net moment or is an antiferromagnet in 158 of 184, missed measured ordered moments by 0.3 μB on average, and gave an order to 10 of 11 that really have none. Its competing phases and elements may have used one too. Put on one zero, their energies agreed within 0.13 meV per atom in nine of ten, but about one magnetic run in fifty ended in another state."}, "notes": ["The moments are spins alone, and a site's is that within a sphere whose radius is about 0.4 of its atom's shortest bond.", "A label such as Mn1 counts that element's sites, in the structure's order.", "In our tests on oxides, the gap in r²SCAN with a U missed measured ones by 0.5 eV on average, and was about as often too wide as too narrow."], "caution": "Some of these results are doubtful; see the notes after them.", "values": {"magnetic_order": "antiferromagnetic", "kind_of_order_is_decided_in_this_method": true, "net_moment_μB_per_formula_unit": 0.0, "site_moments_μB": {"Mn1": [2.56, -2.56], "Mn2": [1.52, -1.52], "Mn3": [2.52, -2.52], "O4": [0.03, -0.03]}, "list_of_orders": [{"order": "the ground state's order (spins opposed in all of the Mn1–Mn3 pairs at 2.54 Å, 2/3 of the Mn2–Mn2 pairs at 4.59 Å and 2/3 of the Mn2–Mn3 pairs at 5.60 Å)", "energy_meV_per_magnetic_atom": -11.0}, {"order": "spins opposed in all of the Mn1–Mn3 pairs at 2.54 Å, 1/3 of the Mn2–Mn2 pairs at 4.59 Å and 2/3 of the Mn2–Mn3 pairs at 5.60 Å", "energy_meV_per_magnetic_atom": -10.7}, {"order": "spins opposed in all of the Mn1–Mn3 pairs at 2.54 Å, 1/3 of the Mn2–Mn2 pairs at 4.59 Å and 1/3 of the Mn2–Mn3 pairs at 5.60 Å", "energy_meV_per_magnetic_atom": -10.6}, {"order": "parallel spins", "energy_meV_per_magnetic_atom": 0}]}, "structure": {"cell": {"a": 5.821, "c": 51.426}, "sites": [["Ba", "3a", 0, 0, 0], ["Ba", "6c", 0, 0, 0.1457], ["Ba", "6c", 0, 0, 0.2269], ["Ba", "6c", 0, 0, 0.3882], ["Ca", "6c", 0, 0, 0.0745], ["Mn", "3b", 0, 0, 0.5], ["Mn", "6c", 0, 0, 0.3029], ["Mn", "6c", 0, 0, 0.4509], ["O", "6c", 0, 0, 0.3351], ["O", "18h", 0.1465, 0.8535, 0.4767], ["O", "18h", 0.1528, 0.8472, 0.5691], ["O", "18h", 0.1578, 0.8422, 0.7089]], "relaxed_in": "r²SCAN+U (U = 1.7 eV on Mn)", "starting_structure": "a calculated one from the Materials Project"}, "ground_state": {"method": "r²SCAN+U", "program": "dft", "energy_above_hull_meV_per_atom": 0}, "notes_on_the_results": {"notes": ["By their coarse meshes of k-points, the list's energies can be several meV off.", "Spins are opposed in all of the Mn1–Mn3 pairs at 2.52 Å.", "This is the lowest state found from 22 collinear starts. The list's distances and energies, per Mn, are from rougher runs with fewer k-points, on the structure relaxed from parallel spins. With the two compared states relaxed and with the full k-points, this state lies 12.2 meV per Mn below parallel spins. The list leaves out further states, from −10.5 up.", "The electrons with a U may settle in several states, and this is the lowest that a search found in this cell."]}}